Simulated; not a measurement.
{"material": "amorphous In₇₅Hf₂₅ oxide", "nominal_atomic_percent": {"Hf": 9.52, "In": 28.57, "O": 61.9}, "how_its_cells_were_made": "The learned potential PET-MAD-S 1.6 cooled 6 melts of about 98 atoms (starting temperature 3900 to 4400 K) at 85 to 290 K/ps, with its pressure corrected to DFT's, to 45% of their starting temperature, and then to 300 K in a few ps. VASP, in r²SCAN+rVV10 without spin, then relaxed each glass's atoms and volume at 0 K. Springs kept the hot anions from pairing. So fast a quench leaves more disorder than a real glass has, and the composition may really crystallise or unmix.", "cell": "Number 4 of 6. One cell's values scatter about the glass's.", "atoms_in_the_cell": {"Hf": 9, "In": 28, "O": 60}, "structure": {"method": "A learned potential's quench, last relaxed in r²SCAN+rVV10 by our DFT code.", "cubic_cell_side_angstrom": 10.867, "positions_angstrom": {"Hf": [[0.63, 2.2, 8.95], [7.62, 0.95, 2.27], [4.78, 4.08, 5.38], [1.9, 3.93, 0.64], [2.41, 10.31, 9.24], [3.19, 4.86, 8.27], [1.89, 10.83, 6.04], [8.8, 8.8, 2.57], [8.3, 5.23, 4.95]], "In": [[9.72, 1.72, 4.68], [4.78, 1.94, 8.16], [6.03, 0.68, 5.38], [6.34, 7.97, 5.41], [0.28, 7.48, 4.9], [10.71, 0.58, 0.97], [8.32, 0.38, 9.55], [8.01, 2.73, 7.37], [6.99, 5.95, 2.13], [0.27, 7.58, 0.84], [6.03, 5.82, 8.18], [5.32, 8.81, 2.75], [6.72, 3.45, 10.37], [8.54, 7.72, 7.81], [7.01, 8.37, 0.0], [5.57, 9.39, 8.18], [2.27, 9.84, 2.97], [4.98, 2.98, 2.24], [0.72, 7.8, 8.25], [0.88, 4.48, 6.09], [2.01, 2.33, 3.45], [3.53, 7.43, 0.04], [9.28, 10.33, 6.78], [3.21, 7.38, 5.91], [2.96, 6.06, 2.97], [4.96, 0.12, 0.25], [9.88, 3.99, 1.78], [9.72, 4.92, 9.56]], "O": [[9.14, 2.25, 2.77], [4.84, 8.06, 6.85], [1.88, 6.26, 7.4], [1.88, 1.04, 7.78], [3.73, 0.97, 9.69], [6.16, 1.72, 3.51], [10.43, 7.8, 3.06], [2.93, 0.71, 4.53], [4.77, 0.17, 7.08], [4.13, 6.35, 9.22], [0.99, 0.57, 2.63], [1.95, 8.96, 4.9], [10.06, 9.39, 1.03], [10.85, 0.15, 5.62], [6.12, 1.75, 0.85], [0.22, 2.69, 0.08], [4.1, 9.26, 9.9], [8.55, 4.15, 0.21], [6.78, 7.55, 9.0], [5.78, 2.65, 6.34], [2.95, 3.67, 6.6], [6.86, 1.83, 8.91], [1.91, 6.08, 4.76], [3.67, 3.92, 3.71], [7.71, 4.52, 8.57], [10.29, 8.36, 6.6], [1.59, 8.34, 10.09], [8.75, 3.47, 5.6], [9.63, 1.57, 8.32], [9.28, 9.61, 8.75], [2.21, 7.91, 1.91], [10.83, 3.92, 8.03], [5.92, 4.48, 1.18], [6.3, 4.87, 4.34], [0.98, 3.95, 2.49], [8.74, 10.59, 3.49], [6.54, 10.16, 9.89], [4.61, 5.56, 6.66], [7.38, 7.58, 3.61], [4.97, 3.87, 8.93], [7.45, 6.42, 6.45], [10.16, 5.77, 5.58], [9.93, 6.88, 9.08], [8.34, 7.3, 1.09], [6.99, 9.84, 1.7], [4.01, 10.18, 1.89], [8.74, 5.18, 3.02], [4.38, 7.26, 4.01], [5.44, 7.44, 1.14], [0.86, 0.32, 10.05], [2.11, 9.31, 7.5], [7.38, 9.25, 6.79], [0.24, 5.49, 0.38], [8.73, 0.99, 0.56], [3.08, 5.52, 0.99], [3.09, 2.51, 1.48], [2.18, 3.64, 9.49], [8.08, 0.99, 6.0], [5.69, 9.75, 4.51], [0.68, 2.7, 5.05]]}}, "density": {"method": "The volume that VASP's r²SCAN+rVV10 gave after the learned potential's quench.", "known_error": "It was 4% from the measured density (root mean square) in 45 oxide glasses and dense films.", "g_per_cm3": 7.48}, "thermal_conductivity": {"method": "Calculated by the harmonic theory of Allen and Feldman, in r²SCAN+rVV10 without spin, by our plane-wave PAW DFT code. That relaxed the cell's atoms again at its volume, to 0.003 eV/Å, and found its force constants by perturbation theory, at 500 eV and Γ. They were interpolated to 4×4×4 wavevectors, with the long-ranged forces of the Born charges. A mode's diffusivity sums its couplings to the others by the heat flux, and we gave that sum's delta function a Gaussian's standard deviation of 1 meV, which is four spacings of the lower half of the modes. The modes have Bose–Einstein statistics, and the structure is frozen at every temperature. Anharmonicity, the long free paths of sound waves, any electrons' heat and a film's interfaces are left out.", "known_error": "It usually reads low, and it failed its check on films. For about 55 bulk oxide glasses at room temperature, it gave a median 0.8 of the measured value, and 0.65 to 1.1 for eight in ten. About a quarter of those were measured as diffusivities, which we multiplied by our own heat capacities. For 19 oxide and nitride films the median was 0.8 too, but that range was 0.5 to 1.6, and it predicted the changes between one laboratory's films no better than assuming none. In–Zn and In–Ga–Zn oxides read 0.45 to 0.75, and no oxide of Hf or Zr could be checked. Other temperatures are nearly unchecked, and the cold values can be much lower still, as Si₃N₄'s was at 100 K.", "at_300_k_w_per_m_k": 0.766, "along_x_y_and_z_at_300_k_w_per_m_k": [0.727, 0.768, 0.802], "by_temperature_w_per_m_k": {"100 K": 0.428, "150 K": 0.562, "200 K": 0.656, "250 K": 0.721, "300 K": 0.766, "400 K": 0.82, "500 K": 0.849, "600 K": 0.867}}, "dielectric_response": {"method": "Perturbation theory in r²SCAN+rVV10 by our DFT code, on a shifted 2×2×2 mesh, with the ions' part from the harmonic modes at Γ. One soft mode can dominate that part in a cell.", "known_error": "These weren't themselves checked against measurements. In 356 oxide cells both constants were a median 2% above those of a method in VASP, whose static constant erred by about 25% against measured oxides. That one was 1.6 to 1.8 times too high for five of nine films with much La or Zr, and only 0.4 to 0.6 of the four highest measured constants, those of Nb₂O₅, SrTa₂O₆, LaLuO₃ and a bismuth borate.", "electronic_dielectric_constant": 4.33, "static_dielectric_constant": 17.7, "mean_born_charges_e": {"Hf": 4.75, "In": 3.32, "O": -2.26}}, "notes_on_the_results": {"remarks": ["1 of the 6 melts showed Bragg peaks at first, and ended amorphous only when cooled again, faster."]}, "run_times": ["r²SCAN+rVV10 relaxation, perturbation theory with a field and Allen–Feldman sums in our DFT code (97 atoms): 656 s on 16 vCPUs (AMD EPYC)."]}